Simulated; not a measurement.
{"formula": "Ag3(PO4)2", "space_group": "P-1", "property": "magnetic moments under pressure", "method": {"name": "r²SCAN, from cells of slightly less and more volume with the shape and atoms relaxed, at 0 K", "program": "dft", "known_error": "In our tests of r²SCAN on three strongly magnetic metals, the net moment's fall with pressure was within 12% of the measured one in two of them, but three times too small in YFe₂, and in 29 crystals whose d ln m/d ln V was 1 or more, another meta-GGA found no magnetic order in half, and typically differed by a factor of two in the rest."}, "notes": ["The remaining notes are on the crystal's structure and ground state.", "Without a U, r²SCAN can turn an insulating oxide or halide with moments into a metal.", "r²SCAN can give a metal moments that are too large, or that the real one lacks, and can choose the wrong order."], "caution": "Some of these results are doubtful; see the notes after them.", "values": {"log_moment_slope_with_log_volume": null, "hydrostatic_bulk_modulus_GPa": 57.7}, "structure": {"cell": {"a": 4.988, "b": 5.794, "c": 6.541, "alpha": 75.61, "beta": 85.4, "gamma": 68.77}, "sites": [["Ag", "1a", 0, 0, 0], ["Ag", "2i", 0.2953, 0.2545, 0.3114], ["P", "2i", 0.3688, 0.337, 0.7815], ["O", "2i", 0.1933, 0.6094, 0.677], ["O", "2i", 0.239, 0.2332, -0.003], ["O", "2i", 0.3273, 0.675, 0.1716], ["O", "2i", 0.3719, 0.1512, 0.6449]], "relaxed_in": "r²SCAN", "starting_structure": "a calculated one from the Open Quantum Materials Database"}, "ground_state": {"method": "r²SCAN", "program": "dft", "energy_above_hull_meV_per_atom": 24, "magnetic_order": "antiferromagnetic", "kind_of_order_is_decided_in_this_method": false}, "notes_on_the_results": {"notes": ["With 2% less and more volume (steps of 0.02 in ln V), and the shape and atoms relaxed, in the same magnetic order, the pressure changes by +1.23 and −1.07 GPa, which is a bulk modulus of 57.7 GPa. Each 1% of volume changes a by 0.40%, b by 0.45% and c by 0.17%, and the angles too.", "The integral of the spin density's size, which is 0.14 μB per atom, changes by +0.35% when squeezed and by +0.43% when stretched. Those make no single slope, as where the spin state changes. The squeezed side alone gives a d ln m/d ln V of −0.17 and the stretched side 0.21, and neither counts as a result.", "The remaining notes are on the crystal's structure and ground state.", "The magnetic order is undecided, since the lowest states are too close to rank with confidence."]}, "run_times": {"this_property": ["r²SCAN relaxation in a fixed cell, 11 runs (26 atoms, 288 k-points, spin-polarised): from 1.7 min to 8.1 min (both of those: 7 steps) on 16 vCPUs, summing to 48 min."]}}